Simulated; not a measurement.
{"formula": "MnPt3Se8", "space_group": "R-3m", "property": "lattice thermal conductivity", "of": {"temperature_K": 300}, "method": {"name": "the phonons' Boltzmann equation with three-phonon, four-phonon and isotope scattering but none by spins, and wave-like tunnelling between branches, on forces from r²SCAN+rVV10", "program": "The DFT code, phono3py 4.13 and FourPhonon 1.3, with our own scripts for the force constants", "known_error": "In our test of r²SCAN+rVV10 near 300 K on 14 crystals of layers or chains, and none of molecules, it was typically a factor of 1.4 from the measured value, and mostly too high. None of those was a metal or a magnet, or held hydrogen."}, "notes": ["The conductivity is a mean over directions, for the perfect lattice as it is at 0 K, whether or not that survives to this temperature.", "The force constants were fitted to the forces in 46 randomly displaced supercells, without the long-range forces of Born charges, for which the crystal's gap in r²SCAN+rVV10 is too narrow.", "Across weak bonds the value is the least sure: in three layered crystals, other random supercells moved it by 11 to 24%, and the ratio of the best direction to the worst by up to 37%.", "The strongest bonds set the cubic forces' share, which says little of a loosely held atom.", "The carriers' medians are weighted by the heat that each mode carries, and that of the free path needn't be the product of the other two. These medians follow whichever modes still carry the heat, so more scattering can raise them.", "The carriers' speed along a direction is only its part that way, and the figures that name no direction are of the mean.", "Branches are counted from the lowest at each wavevector.", "The phonons' mesh has 729 wavevectors, and a listed mode's share of the heat is that of all its equivalent wavevectors together. The modes nearest Γ also stand for the longer waves that the mesh misses, so their shares, and those of the lowest frequencies, depend on the mesh.", "The grains' walls are taken to scatter every phonon. The values by axis within one grain include tunnelling.", "The crystal is taken as perfectly ordered, and any mixing of its elements on one kind of site, as in a solid solution, would usually lower the conductivity, and greatly if their masses differ widely.", "An element's sites are numbered in the order in which the structure lists them.", "The heat capacity and the diffusivity too are the vibrations' alone.", "Wavevectors q are in the reciprocal axes of the conventional cell.", "The values leave out spin–orbit coupling.", "The remaining notes are on the crystal's structure and ground state.", "r²SCAN+rVV10 can choose the wrong magnetic order, or give one to a crystal that really has none."], "caution": "The crystal's structure or ground state is in some doubt; see the notes after the results.", "values": {"conductivity_W_per_m_K": 24, "conductivity_by_axis_W_per_m_K": {"a": 35, "b": 35, "c": 2.3}, "isotopically_pure_conductivity_W_per_m_K": 25, "conductivity_in_100_nm_grains_W_per_m_K": 9.8, "conductivity_by_axis_within_one_100_nm_grain_W_per_m_K": {"a": 14, "b": 14, "c": 0.93}, "frequency_below_which_heat_is_carried_in_100_nm_grains_cm-1": {"50%": 60, "90%": 105}, "percent_of_heat_by_the_lowest_three_branches_in_100_nm_grains": 56, "lattice_thermal_diffusivity_mm2_per_s": 14, "isochoric_heat_capacity_MJ_per_m3_K": 1.74, "heat_carriers": {"median_free_path_nm": 150, "median_speed_km_per_s": 2.2, "median_lifetime_ps": 48, "percent_of_heat_capacity_that_carries_half_the_heat": 2.8}, "heat_carriers_along_the_best_direction": {"median_speed_km_per_s": 1.9, "median_lifetime_ps": 47, "percent_of_heat_capacity_that_carries_half_the_heat": 1.7}, "heat_carriers_along_the_worst_direction": {"median_speed_km_per_s": 0.97, "median_lifetime_ps": 86, "percent_of_heat_capacity_that_carries_half_the_heat": 0.29}, "frequency_below_which_heat_is_carried_cm-1": {"50%": 47, "90%": 84}, "percent_of_heat_by_frequency_cm-1": {"0 to 20": 7, "20 to 40": 32, "40 to 60": 31, "60 to 80": 20, "80 to 100": 4, "100 to 120": 3, "over 120": 3}, "percent_of_heat_by_branch": {"1": 14, "2": 25, "3": 34, "4": 9, "5": 5, "6": 3, "7 to 36": 10}, "modes_that_carry_the_most_heat": [{"branch": 3, "at": "q = (1/9, 0, 0)", "equivalent_wavevectors": 6, "frequency_cm-1": 23, "speed_km_per_s": 4.0, "lifetime_ps": 300, "percent_of_heat": 4.2}, {"branch": 3, "at": "q = (1/9, 0, 1/3)", "equivalent_wavevectors": 6, "frequency_cm-1": 25, "speed_km_per_s": 3.8, "lifetime_ps": 200, "percent_of_heat": 2.5}, {"branch": 3, "at": "q = (0, 1/9, 1/3)", "equivalent_wavevectors": 6, "frequency_cm-1": 24, "speed_km_per_s": 3.7, "lifetime_ps": 190, "percent_of_heat": 2.5}, {"branch": 3, "at": "q = (1/9, 1/9, 1/3)", "equivalent_wavevectors": 12, "frequency_cm-1": 40, "speed_km_per_s": 3.7, "lifetime_ps": 110, "percent_of_heat": 2.1}, {"branch": 2, "at": "q = (1/9, 1/9, 1/3)", "equivalent_wavevectors": 12, "frequency_cm-1": 25, "speed_km_per_s": 2.4, "lifetime_ps": 170, "percent_of_heat": 1.4}, {"branch": 3, "at": "q = (1/9, 1/9, 0)", "equivalent_wavevectors": 6, "frequency_cm-1": 40, "speed_km_per_s": 3.8, "lifetime_ps": 130, "percent_of_heat": 1.3}, {"branch": 3, "at": "q = (1/9, 1/9, 2/3)", "equivalent_wavevectors": 12, "frequency_cm-1": 42, "speed_km_per_s": 3.5, "lifetime_ps": 74, "percent_of_heat": 1.3}, {"branch": 2, "at": "q = (1/9, 0, 0)", "equivalent_wavevectors": 6, "frequency_cm-1": 14, "speed_km_per_s": 2.3, "lifetime_ps": 220, "percent_of_heat": 1.1}], "heat_capacity_weighted_anharmonic_linewidth_percent_of_frequency": 0.34, "cubic_forces_at_classical_thermal_displacements_percent_of_harmonic": 16, "four_phonon_percent_of_heat_carrying_phonons_scattering": 5, "tunnelling_percent_of_conductivity": 0}, "structure": {"cell": {"a": 7.307, "c": 17.502}, "sites": [["Mn", "3a", 0, 0, 0], ["Pt", "9e", 0.5, 0, 0], ["Se", "6c", 0, 0, 0.2569], ["Se", "18h", 0.1659, 0.8341, 0.0774]], "relaxed_in": "r²SCAN+rVV10", "starting_structure": "a calculated one from the Alexandria database"}, "ground_state": {"method": "r²SCAN+rVV10", "program": "dft", "energy_above_hull_meV_per_atom": 28, "magnetic_order": "antiferromagnetic"}, "notes_on_the_results": {"notes": ["The forces are those of the antiferromagnetic state that was calculated, at 0 K. Its spins then have less symmetry than the crystal, so the fit averages the force constants over their domains, and misses the harmonic forces by 1.4%. Heat that the spins carry is left out, and so is their scattering of phonons. That scattering would lower the lattice's part, above all where the spins are disordered. In our test at 300 K, MnF₂, MnO and MnTe, and NiO and Fe₂O₃ with a U, came out at 0.7 to 1.4 times their measured conductivities, but Cr₂O₃ at 3.4 times.", "The conductivity would be 7% higher without four-phonon scattering, and 16% lower in the relaxation-time approximation.", "Our own correction for the longest sound waves, which phono3py's mesh samples poorly, gives 6% of the conductivity.", "By the fitted force constants, the lowest optical mode at Γ is 72 cm⁻¹, moving the atoms mostly perpendicular to c, with 54% of its kinetic energy on Pt and 46% on Se (46% on Se2); and the lowest mode of the waves that double the cell, at q = (0, 0, 3/2), is 18 cm⁻¹, moving the atoms mostly perpendicular to c, with 49% of its kinetic energy on Se (37% on Se2 and 13% on Se1) and 47% on Pt. Under 40 cm⁻¹ the fit can be off by tens of cm⁻¹, and can hide a weak instability. A mode can be low because its atoms are heavy, so these shares needn't show which atom is held most loosely.", "A separate calculation of its harmonic spectrum, by frozen waves, found no imaginary mode at its own wavevectors.", "The remaining notes are on the crystal's structure and ground state.", "Calculated moments can open a gap as narrow as this crystal's in one that is really a metal, as r²SCAN's do in TaSe₂, though a real gap may also be wider."]}, "run_times": {"this_property": ["Drawing of randomly displaced supercells: 2 s on 4 vCPUs (AMD EPYC).", "r²SCAN+rVV10 single point, 50 runs (spin-polarised): from 69 s (72 atoms, 16 k-points) to 6.9 min (120 atoms, 20 k-points) on 16 vCPUs (AMD EPYC), summing to 2.7 h.", "phono3py and FourPhonon, phonon Boltzmann transport with three-phonon scattering and randomly sampled four-phonon processes, after a fit of force constants to given forces (12 atoms, 729 three-phonon q-points): 3.3 min on 16 vCPUs (AMD EPYC).", "Together these used 45 vCPU-hours."]}}